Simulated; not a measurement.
{"formula": "Ba3In8Ge3", "space_group": "Immm", "property": "orbital make-up of the electronic states", "method": {"name": "r²SCAN, with Löwdin's projections of the states", "program": "our DFT code", "known_error": "In our tests on 61 crystals, our DFT code and VASP agreed within 0.05 eV on a centre and 1 point on a share nine times in ten, but another choice of orbitals often changes a share by 10 to 60% of itself, and typically moves a centre by 0.1 eV, or by 0.3 for an early metal's d and 0.7 for a metal's p."}, "notes": ["Our DFT code projects the states on free atoms' orbitals, made orthogonal by Löwdin's method, and our own script averages over energy, so counts and shares are approximate.", "A shell's centre is the mean energy of the middle 80% of its filled states, over all its element's atoms, and its marks are the means around their 10% and 90% points. Its count includes its share of the bonds, so a formally empty shell has one too.", "Energies are from the Fermi level, and states are counted down to −17 eV. A shell may have gaps between its marks, so its centre is a mean and needn't be a level. Weight in a distant band can pull a mark far out, and the centre too.", "Densities of states are of both spins, and are converged to about 5%, except beside narrow peaks and in dips. Those at the Fermi level are averaged over about 0.1 eV, so beside a steep edge they take in its tail.", "The rest of the states lies in shells that aren't named, such as most elements' outer s, or in no orbital, as between the atoms. Most metals' empty p shells aren't projected on, so their neighbours' counts and shares take in part of that weight.", "The empty d shell of Ba is projected on for the shares, and not for the counts.", "The d shell of Ba is wide enough to take in part of the neighbours' states, so its weight at the Fermi level can be too high.", "These states are calculated without spin–orbit coupling, which would split Ba 5p and In 5p."], "structure": {"cell": {"a": 5.074, "b": 11.286, "c": 13.924}, "sites": [["Ba", "2a", 0, 0, 0], ["Ba", "4i", 0, 0, 0.3274], ["In", "8l", 0, 0.2753, 0.1364], ["In", "8l", 0, 0.3694, 0.3387], ["Ge", "2d", 0.5, 0, 0.5], ["Ge", "4h", 0, 0.2166, 0.5]], "relaxed_in": "r²SCAN", "starting_structure": "a calculated one from the Alexandria database"}, "values": {"filled_shells": {"Ba 5p": {"electrons_per_atom": 5.9, "centre_eV": -13.89, "lower_mark_eV": -14.0, "upper_mark_eV": -13.3}, "In 5s": {"electrons_per_atom": 1.2, "centre_eV": -5.4, "lower_mark_eV": -8.5, "upper_mark_eV": -1.9}, "In 5p": {"electrons_per_atom": 2.2, "centre_eV": -2.88, "lower_mark_eV": -8.6, "upper_mark_eV": -0.5}, "Ge 4s": {"electrons_per_atom": 1.7, "centre_eV": -7.76, "lower_mark_eV": -9.7, "upper_mark_eV": -2.6}, "Ge 4p": {"electrons_per_atom": 2.7, "centre_eV": -2.55, "lower_mark_eV": -6.6, "upper_mark_eV": -0.6}}, "states_at_the_fermi_level_per_eV_per_atom": 0.42, "mean_states_per_eV_per_atom_in_ranges_from_the_fermi_level": {"−1.5 to 0 eV": 0.49, "−0.3 to 0 eV": 0.41, "0 to 0.3 eV": 0.4, "0 to 1.5 eV": 0.44}, "shares_at_the_fermi_level_percent": {"In 5p": 42, "Ge 4p": 22, "Ba 5d": 21, "In 5s": 8, "Ge 4s": 4, "the rest": 4}, "states_at_the_fermi_level_per_eV_per_atom_of_its_element": {"Ba 5d": 0.41, "In 5s": 0.06, "In 5p": 0.3, "Ge 4s": 0.073, "Ge 4p": 0.43}}, "ground_state": {"method": "r²SCAN", "program": "our DFT code", "energy_above_hull_meV_per_atom": 128, "magnetic_order": "none"}, "notes_on_the_results": {"notes": ["Within 1.5 eV of the Fermi level the density of states, per eV and atom and averaged over about 0.1 eV, is highest (0.65) at −1.45 eV. Within 1.5 eV of the Fermi level it is lowest (0.33) at +0.75 eV."]}, "run_times": {"this_property": ["Our DFT code, r²SCAN single point with density of states, 2 runs (14 atoms, 8×8×8 k-mesh, 14×14×14 k-mesh for the density of states): 3.8 to 4.6 min each on 16 vCPUs (Intel Xeon).", "Of these, the runs added for the analysis of the shells (methods run: r²SCAN) used 60 vCPU-minutes.", "Of these, the runs added for the analysis of the Fermi level (methods run: r²SCAN) used 73 vCPU-minutes.", "A calculation may also rest on runs that weren't added for it."]}}